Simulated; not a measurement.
{"formula": "CdP4", "space_group": "P2_1/c", "property": "the gap in a hybrid made for molecules, with unscreened exchange at long range", "method": {"name": "a long-range corrected hybrid, starting from the crystal as relaxed in r²SCAN", "program": "dft", "settings": {"hybrid": "LC-wPBE"}, "run_in": "LC-ωPBE", "as_run": ["The DFT code calculated the crystal as relaxed in r²SCAN, with no atom moved, in LC-ωPBE, which has no exact exchange at short range and 100% at long range, on PBE."], "in_general": "CAM-B3LYP (Yanai et al., 2004) and LC-ωPBE (Vydrov and Scuseria, 2006) lack a crystal's screening. Spin–orbit coupling and zero-point motion are left out. Allowing for those, in our tests CAM-B3LYP's gaps were 1 to 3 eV too wide in semiconductors and main-group oxides, and LC-ωPBE's 4 to 5, reaching 5 and 7 with partly filled d shells. CAM-B3LYP was within about 1 eV in alkali halides and alkaline-earth fluorides. The DFT code gives the levels and the moments. Our own scripts find the band edges, taking levels between the k-mesh's points from a like hybrid of shorter range."}, "notes": ["The DFT code calculated the crystal as relaxed in r²SCAN, with no atom moved, in LC-ωPBE, which has no exact exchange at short range and 100% at long range, on PBE."], "structure": {"cell": {"a": 5.29, "b": 5.176, "c": 7.662, "beta": 99.48}, "sites": [["Cd", "2a", 0, 0, 0], ["P", "4e", 0.2622, 0.2104, 0.7517], ["P", "4e", 0.3995, 0.602, 0.1002]], "relaxed_in": "r²SCAN", "starting_structure": "a measured one from the Crystallography Open Database"}, "values": {"band_gap_by_LC-ωPBE_in_eV": 5.28}, "notes_on_the_results": {"notes": ["Band gap (LC-ωPBE): 5.28 eV, indirect, from Γ to a point near k = (0.11, 0, −0.21). At their nearest, the two edges' k-points lie 0.20 Å⁻¹ apart. The least direct gap is 5.43 eV, at a point near k = (0.05, 0, −0.02). r²SCAN's own gap is 0.62 eV, and its least direct gap is 0.81 eV. Here k is in the reciprocal axes of the conventional cell."]}, "run_times": {"this_calculation": ["LC-ωPBE single point (10 atoms, 72 k-points): 34 s on 16 vCPUs (AMD EPYC).", "The DFT code, double-range-separated hybrid single point with band energies (10 atoms, 72 k-points, bands at 6 k-points): 1.7 min on 16 vCPUs (Intel Xeon).", "Together these used 36 vCPU-minutes."]}}